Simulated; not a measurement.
{"formula": "Ga27As26N", "space_group": "P1", "property": "refractive index and optical absorption", "method": {"name": "r²SCAN by independent particles, moved to HSE06's gap, without excitons, local fields, phonons or spin–orbit coupling", "program": "dft", "known_error": "In our tests on 54 crystals with direct gaps over 1.2 eV, it missed the refractive index measured below the gap by 3% on average, while Abbe numbers were about a quarter too high, and absorption near the edge was often only half the measured."}, "notes": ["The onsets share the error of HSE06's gap. In our tests on 150 semiconductors to which it gave 1 to 4 eV, HSE06 missed the measured gap by 0.3 eV on average, and was up to about 1 eV too narrow in ionic ones."], "caution": "Some of these results are doubtful; see the notes after them.", "values": {"refractive_index_at_long_wavelengths": 3.29, "electronic_permittivity": 10.8, "refractive_index_at_589_nm": 3.71, "refractive_index_at_589_nm_by_polarisation": {"at 48° from b": 3.66, "at 24° from c": 3.71, "at 19° from a": 3.76}, "birefringence_at_long_wavelengths": 0.005, "birefringence_at_589_nm": 0.106, "abbe_number": null, "onset_of_direct_absorption_at_1_per_μm_eV": 1.14, "onset_above_band_gap_eV": 0.07, "onset_of_direct_absorption_at_10_per_μm_eV": 2.55, "direct_absorption_at_589_nm_per_μm": 4.1, "efficiency_of_an_ideal_solar_cell_0.5_μm_thick_by_direct_absorption_percent": 29.6}, "structure": {"cell": {"a": 6.882, "b": 13.181, "c": 14.335, "alpha": 67.9, "beta": 85.42, "gamma": 85.01}, "sites": [["Ga", "1a", 0, 0, 0], ["Ga", "1a", 0.0177, 0.1609, 0.4059], ["Ga", "1a", 0.0405, 0.0774, 0.6989], ["Ga", "1a", 0.1148, 0.2237, 0.1156], ["Ga", "1a", 0.1475, 0.2975, 0.8168], ["Ga", "1a", 0.1812, 0.3713, 0.5194], ["Ga", "1a", 0.2198, 0.4449, 0.2231], ["Ga", "1a", 0.2599, 0.5225, 0.9256], ["Ga", "1a", 0.2938, 0.5942, 0.6295], ["Ga", "1a", 0.3386, 0.6636, 0.334], ["Ga", "1a", 0.3704, 0.7435, 0.0373], ["Ga", "1a", 0.4067, 0.8224, 0.7366], ["Ga", "1a", 0.4372, 0.8952, 0.4421], ["Ga", "1a", 0.482, 0.9686, 0.1477], ["Ga", "1a", 0.5194, 0.041, 0.8449], ["Ga", "1a", 0.573, 0.1292, 0.5289], ["Ga", "1a", 0.605, 0.1901, 0.2831], ["Ga", "1a", 0.6293, 0.2587, 0.9705], ["Ga", "1a", 0.6667, 0.3339, 0.6692], ["Ga", "1a", 0.7044, 0.3786, 0.3759], ["Ga", "1a", 0.7416, 0.4822, 0.0754], ["Ga", "1a", 0.7755, 0.5571, 0.7779], ["Ga", "1a", 0.8087, 0.6281, 0.4793], ["Ga", "1a", 0.8485, 0.6998, 0.1887], ["Ga", "1a", 0.8888, 0.7797, 0.8882], ["Ga", "1a", 0.9213, 0.8525, 0.5898], ["Ga", "1a", 0.9612, 0.9253, 0.2972], ["As", "1a", 0.0252, 0.804, 0.0298], ["As", "1a", 0.0615, 0.8817, 0.7291], ["As", "1a", 0.0897, 0.9627, 0.4333], ["As", "1a", 0.1371, 0.0294, 0.1391], ["As", "1a", 0.1745, 0.1032, 0.8408], ["As", "1a", 0.2103, 0.1797, 0.5378], ["As", "1a", 0.2466, 0.2488, 0.259], ["As", "1a", 0.2868, 0.3262, 0.9562], ["As", "1a", 0.3226, 0.3991, 0.6586], ["As", "1a", 0.368, 0.4664, 0.363], ["As", "1a", 0.3983, 0.5482, 0.066], ["As", "1a", 0.4342, 0.6257, 0.7666], ["As", "1a", 0.4671, 0.6983, 0.4716], ["As", "1a", 0.5096, 0.7718, 0.1768], ["As", "1a", 0.5456, 0.8452, 0.8783], ["As", "1a", 0.5833, 0.927, 0.577], ["As", "1a", 0.6216, 0.9983, 0.2883], ["As", "1a", 0.6572, 0.0671, 0.9875], ["As", "1a", 0.6947, 0.1435, 0.6832], ["As", "1a", 0.7669, 0.2855, 0.1136], ["As", "1a", 0.8032, 0.3612, 0.8104], ["As", "1a", 0.836, 0.4308, 0.5079], ["As", "1a", 0.8742, 0.5021, 0.2193], ["As", "1a", 0.9155, 0.5848, 0.917], ["As", "1a", 0.9494, 0.6567, 0.6188], ["As", "1a", 0.9932, 0.7295, 0.3248], ["N", "1a", 0.7264, 0.2146, 0.3984]], "relaxed_in": "r²SCAN", "starting_structure": "a calculated one from the Open Quantum Materials Database"}, "ground_state": {"method": "r²SCAN", "program": "dft", "energy_above_hull_meV_per_atom": 28, "magnetic_order": "none"}, "notes_on_the_results": {"notes": ["Every transition is moved up by 0.40 eV, which makes the least direct gap 1.07 eV, as in HSE06. That is also its band gap. The calculated cell is nearly 27 copies of a smaller one, whose bands it folds together, so the least direct gap here may be an indirect gap of that smaller cell.", "The transition across r²SCAN's least direct gap, at Γ in this cell's folded zone, is allowed: its Kane energy 2|p|²/m is 8.15 eV, as a mean over polarisations. That is summed over the 2 transitions within about 0.03 eV of the lowest. Another strong transition lies only 0.04 eV higher, and isn't counted.", "The polarisations' onsets lie close together: their spread, from where one reaches 1 per μm to where all do, is 0.03 eV.", "Up to 8 eV, the mean ε₂, smoothed by 0.1 eV, has a peak of 27 at 5.0 eV.", "Light of 589 nm lies above the direct gap, so the index there is the real part of a complex one, which we haven't tested and which can change fast with the wavelength. The mean index rises by 0.5014 from 656 to 486 nm, for an Abbe number of 5.4, which doesn't count, since the crystal absorbs at or near those wavelengths.", "Sunlight (AM1.5G) offers 44.9 mA/cm² above the band gap of 1.07 eV, of which a film 500 nm thick on a mirror, with no reflection at its front, absorbs 41.4. With only the radiative loss of a perfect absorber with that gap, a film's efficiency would be 29.6%.", "Spin–orbit coupling, which is left out, narrows the band gap by 0.10 eV, and may move the onsets by as much.", "The remaining notes are on the crystal's structure and ground state.", "At its size, the gap in r²SCAN is typically 20 to 40% too narrow, by our tests, and can be under half the real one."]}, "run_times": {"this_property": ["HSE06 single point with band energies (54 atoms, 4 k-points, bands at 3 k-points): 89 s on 32 vCPUs (AMD EPYC).", "r²SCAN single point with independent-particle optics (54 atoms, 36 k-points, 18-point k-mesh for the optics, 596 bands, k·p interpolation between the k-points): 8.2 min on 16 vCPUs (Intel Xeon).", "r²SCAN single point with independent-particle optics (54 atoms, 36 k-points, 1 k-point for the optics, 77 empty bands): 2.9 min on 16 vCPUs (AMD EPYC).", "Together these used 3.7 vCPU-hours."]}}